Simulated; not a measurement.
{"formula": "MgScSe2", "space_group": "R-3m", "property": "electric field gradients and quadrupole couplings", "method": {"name": "r²SCAN", "program": "dft", "known_error": "In our tests on 74 crystals, 83 quadrupole couplings of various elements lay typically 10% from the measured ones, and within 25% four times in five, though small ones can be far off."}, "notes": ["The gradients are for atoms at rest. Vzz is the tensor's principal value of largest size. A coupling is the size of eQVzz/h, for the isotope's tabulated quadrupole moment Q (Stone, IAEA, INDC(NDS)-0833, 2021)."], "caution": "Some of these results are doubtful; see the notes after them.", "structure": {"cell": {"a": 3.809, "c": 19.557}, "sites": [["Mg", "3a", 0, 0, 0], ["Sc", "3b", 0, 0, 0.5], ["Se", "6c", 0, 0, 0.252]], "relaxed_in": "r²SCAN", "starting_structure": "a calculated one from the Alexandria database"}, "values": {"sites": {"Mg": {"Vzz_1e21_V_per_m2": 0.01}, "Sc": {"Vzz_1e21_V_per_m2": -0.27, "asymmetry": 0.0, "Vzz_axis": "along c", "isotope": "45Sc", "quadrupole_coupling_size_MHz": 1.46, "highest_NQR_line_MHz": 0.313}, "Se": {"Vzz_1e21_V_per_m2": 2.0, "asymmetry": 0.0}}}, "ground_state": {"method": "r²SCAN", "program": "dft", "energy_above_hull_meV_per_atom": 95, "magnetic_order": "none"}, "notes_on_the_results": {"notes": ["At Mg and Se, a coarser mesh of k-points may change the gradient by up to a quarter, or by 0.04 × 10²¹ V/m² where it is small.", "At Mg the asymmetry comes out as 0.00, and 25Mg's coupling and highest NQR line as 0.065 and 0.019 MHz. Only Vzz is given as a value, and it shows only that the gradient is near zero, since in a metal so small a one may be mostly the k-mesh's noise."]}, "run_times": {"this_property": ["r²SCAN single point with electric field gradients (4 atoms, 13,500 k-points): 25 s on 16 vCPUs (Intel Xeon).", "r²SCAN single point with electric field gradients (4 atoms, 5,324 k-points): 57 s on 4 vCPUs (Intel Xeon).", "Together these used 10 vCPU-minutes."]}}